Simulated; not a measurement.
{"material": "NbPd₃ on 3C-SiC(001)", "family": "contacts to silicon carbide", "design": {"semiconductor": "3C-SiC", "face": "(001)", "contact": "NbPd3"}, "name": "NbPd₃ on 3C-SiC(001)", "semiconductor": "3C-SiC", "semiconductor_face": "(001)", "contact": "NbPd3", "contact_structure": "relaxed from COD 1538101", "contact_space_group": "I4/mmm", "spin": "none, so any magnetic order is left out", "terminating_element": null, "segregated_element": null, "method": "Periodic cells of alternating semiconductor and contact, each with two interfaces and its own orientation of the contact, which takes the strain. The learned potential PET-MAD chose each cell's endings and arrangement. Our DFT code then relaxed all but the semiconductor's middle in r²SCAN (PAW, 480 eV). A barrier joins r²SCAN's Fermi level to the bulk's HSE06 band edges through the electrostatic potential in that middle, with spin–orbit coupling in the valence edge. It and the interface energy are means of the cell's two interfaces. The interface energy is against the bulk semiconductor and the strained contact, whose strain energy is the learned potential's, at the chemical potentials given, which are in the middle of any range that is left free, and against the pure element for any added atoms. That with no reservoir has each cell at the potentials that favour it least, of those that the two crystals allow. A relaxation has settled once its forces are under 0.12 eV/Å and the next step promises under 0.03 eV, or once they are under 0.35 eV/Å and two steps have gained under 0.03 eV.", "check_against_measurements": {"summary": "This method failed its comparison with measurements on such contacts. Against 8 published barriers of cleanly laid or reacted contacts on bare 6H-SiC, it was 0.39 eV off (root mean square), and 0.18 eV too high on average. Seven more, on oxygen-covered 3C-SiC, were 0.71 eV too low. Over all 15, the difference between two contacts was 0.51 eV off, which is worse than the 0.41 eV of predicting none, and had the right sign in only 12 of 23 pairs that differ by 0.2 eV or more. Most compounds, and interface energies, are unchecked. The calculated gaps are 0.11 to 0.14 eV under the measured ones in Hara's thesis (Kyoto University). So these values are this method's, and aren't known to be a real contact's.", "properties": {}}, "notes": ["with one cell, the barrier is that of the arrangement found, and another search could give a different one", "every interface is clean and at 0 K; the search lets the outer 3 to 4 Å of each crystal mix, which for a reactive metal can take up most or all of the contact, as that may be only 11 Å thick", "the search is short and can miss the lowest arrangement, and the barriers have no image lowering or band bending", "the k-mesh is shifted to leave out the zone's centre, so states at a band's very edge aren't sampled; a negative barrier means that the Fermi level lies in the band, and its size is rough", "VASP supplied the band edges' small steps from the k-mesh to the true extrema, and the spin–orbit shift"], "electron_barrier_eV": 0.73, "hole_barrier_eV": 1.49, "hse06_band_gap_eV": 2.22, "interface_energy_J_per_m2": 1.32, "interface_energy_with_no_reservoir_J_per_m2": 1.94, "values_are": "means over the cells", "cells_without_a_result": 0, "barrier_standard_error_eV": 0.27, "barrier_standard_error_is": "from the 0.27 eV by which such a contact's cells usually scatter", "chemical_potentials_against_the_elements_eV": {"Si": -0.36, "C": -0.36, "Nb": -0.89, "Pd": -0.3}, "cells": [{"contact_face": "(001)", "contact_strains_percent": [-0.2, -0.2], "area_angstrom2": 75.8, "formula": "C72Nb15Pd55Si80", "electron_barrier_eV": 0.73, "hole_barrier_eV": 1.49, "interface_energy_J_per_m2": 1.32, "k_mesh": [4, 4, 1], "largest_force_eV_per_angstrom": 0.106, "relaxation_settled": true, "thickest_mixed_layer_angstrom": 0.0, "contact_atoms": 70, "contact_atoms_over_3.6_angstrom_from_the_semiconductors": 50, "structure_from_the_learned_potential": {"lattice_angstrom": [[6.157, 6.157, 0.0], [-6.157, 6.157, 0.0], [1.336, -1.49, 35.774]], "species": ["Nb", "Nb", "Nb", "Nb", "Nb", "Pd", "Pd", "Pd", "Pd", "Pd", "Pd", "Pd", "Pd", "Pd", "Pd", "Pd", "Pd", "Pd", "Pd", "Pd", "Si", "Si", "Si", "Si", "Si", "Si", "Si", "Si", "C", "C", "C", "C", "C", "C", "C", "C", "Si", "Si", "Si", "Si", "Si", "Si", "Si", "Si", "C", "C", "C", "C", "C", "C", "C", "C", "Si", "Si", "Si", "Si", "Si", "Si", "Si", "Si", "C", "C", "C", "C", "C", "C", "C", "C", "Si", "Si", "Si", "Si", "Si", "Si", "Si", "Si", "C", "C", "C", "C", "C", "C", "C", "C", "Si", "Si", "Si", "Si", "Si", "Si", "Si", "Si", "C", "C", "C", "C", "C", "C", "C", "C", "Si", "Si", "Si", "Si", "Si", "Si", "Si", "Si", "C", "C", "C", "C", "C", "C", "C", "C", "Si", "Si", "Si", "Si", "Si", "Si", "Si", "Si", "C", "C", "C", "C", "C", "C", "C", "C", "Si", "Si", "Si", "Si", "Si", "Si", "Si", "Si", "C", "C", "C", "C", "C", "C", "C", "C", "Si", "Si", "Si", "Si", "Si", "Si", "Si", "Si", "C", "C", "C", "C", "C", "C", "C", "C", "Si", "Si", "Si", "Si", "Si", "Si", "Si", "Si", "Pd", "Pd", "Pd", "Pd", "Pd", "Pd", "Pd", "Pd", "Pd", "Pd", "Pd", "Pd", "Pd", "Pd", "Pd", "Nb", "Nb", "Nb", "Nb", "Nb", "Pd", "Pd", "Pd", "Pd", "Pd", "Pd", "Pd", "Pd", "Pd", "Pd", "Pd", "Pd", "Pd", "Pd", "Pd", "Nb", "Nb", "Nb", "Nb", "Nb", "Pd", "Pd", "Pd", "Pd", "Pd", "Pd", "Pd", "Pd", "Pd", "Pd"], "cartesian_positions_angstrom": [[1.629, 10.643, -14.435], [4.081, 5.688, -14.42], [-3.328, 8.185, -14.427], [0.418, 6.961, -14.413], [-0.844, 3.279, -14.412], [0.386, 0.738, -14.381], [-2.021, 5.674, -14.357], [1.606, 4.477, -14.352], [2.872, 8.235, -14.347], [-0.876, 9.469, -14.341], [-1.462, 7.558, -12.507], [-1.392, 1.402, -12.489], [-3.878, 6.333, -12.452], [2.202, 6.386, -12.444], [1.058, 2.587, -12.4], [0.93, 8.742, -12.376], [-2.757, 3.869, -12.287], [3.407, 3.992, -12.25], [-0.159, 11.244, -12.25], [-0.184, 5.012, -12.232], [1.565, 4.613, -10.508], [-4.598, 4.628, -10.454], [-1.571, 4.626, -10.349], [-1.486, 10.771, -10.343], [1.867, 7.708, -10.322], [-4.291, 7.692, -10.323], [-1.873, 7.708, -10.252], [4.249, 7.706, -10.249], [1.536, 6.132, -9.297], [1.548, 3.109, -9.296], [1.543, 9.268, -9.277], [-4.62, 6.146, -9.274], [-1.56, 6.145, -9.245], [4.606, 6.145, -9.245], [-1.53, 3.101, -9.24], [-1.52, 9.254, -9.239], [0.006, 6.151, -8.2], [0.019, 3.085, -8.193], [-6.153, 6.161, -8.189], [0.02, 9.237, -8.179], [3.075, 3.106, -8.165], [3.06, 6.139, -8.163], [-3.084, 3.105, -8.156], [-3.097, 6.148, -8.151], [0.008, 7.691, -7.099], [0.006, 1.544, -7.098], [0.006, 4.62, -7.092], [3.072, 7.7, -7.09], [0.004, 10.779, -7.088], [-3.084, 7.707, -7.086], [3.073, 4.622, -7.062], [-3.085, 4.625, -7.057], [-1.537, 1.542, -6.0], [-1.535, 7.698, -6.0], [1.538, 7.696, -5.991], [1.536, 1.544, -5.991], [-1.533, 4.621, -5.99], [-1.534, 10.777, -5.989], [1.534, 4.62, -5.983], [1.533, 10.778, -5.98], [-1.538, 3.079, -4.904], [-1.538, 6.162, -4.903], [-4.62, 6.163, -4.898], [1.536, 3.079, -4.898], [1.538, 6.16, -4.898], [1.537, 9.235, -4.899], [-1.538, 9.235, -4.903], [4.619, 6.161, -4.904], [0.0, 0.0, -3.81], [0.0, 3.079, -3.81], [-3.079, 3.079, -3.81], [-3.079, 6.157, -3.81], [3.079, 3.079, -3.81], [3.079, 6.157, -3.81], [0.0, 6.157, -3.81], [0.0, 9.236, -3.81], [0.0, 1.539, -2.721], [0.0, 4.618, -2.721], [-3.079, 4.618, -2.721], [-3.079, 7.696, -2.721], [3.079, 4.618, -2.721], [3.079, 7.696, -2.721], [0.0, 7.696, -2.721], [0.0, 10.775, -2.721], [1.539, 10.775, -1.633], [1.539, 1.539, -1.633], [4.618, 7.696, -1.633], [-1.539, 4.618, -1.633], [-1.539, 7.696, -1.633], [4.618, 4.618, -1.633], [1.539, 4.618, -1.633], [1.539, 7.696, -1.633], [-4.618, 6.157, -0.544], [1.539, 3.079, -0.544], [-1.539, 3.079, -0.544], [-1.539, 6.157, -0.544], [-1.539, 9.236, -0.544], [4.618, 6.157, -0.544], [1.539, 6.157, -0.544], [1.539, 9.236, -0.544], [-3.079, 3.079, 0.544], [-3.079, 6.157, 0.544], [0.0, 0.0, 0.544], [0.0, 3.079, 0.544], [0.0, 6.157, 0.544], [0.0, 9.236, 0.544], [3.079, 3.079, 0.544], [3.079, 6.157, 0.544], [-3.079, 4.618, 1.633], [-3.079, 7.696, 1.633], [0.0, 1.539, 1.633], [0.0, 4.618, 1.633], [0.0, 7.696, 1.633], [0.0, 10.775, 1.633], [3.079, 4.618, 1.633], [3.079, 7.696, 1.633], [4.618, 7.696, 2.721], [-1.539, 4.618, 2.721], [-4.618, 4.618, 2.721], [1.539, 1.539, 2.721], [1.539, 4.618, 2.721], [1.539, 7.696, 2.721], [-1.539, 7.696, 2.721], [4.618, 4.618, 2.721], [-1.539, 3.079, 3.81], [-1.539, 6.157, 3.81], [-4.618, 6.157, 3.81], [1.539, 3.079, 3.81], [1.539, 6.157, 3.81], [1.539, 9.236, 3.81], [-1.539, 9.236, 3.81], [4.618, 6.157, 3.81], [0.0, -0.005, 4.905], [0.002, 3.078, 4.899], [-3.078, 3.082, 4.891], [-3.078, 6.152, 4.898], [3.079, 3.082, 4.894], [3.079, 6.149, 4.898], [0.0, 6.154, 4.906], [-0.001, 9.235, 4.9], [3.081, 7.699, 5.967], [-3.078, 7.7, 5.972], [-3.078, 4.612, 5.995], [0.006, 1.541, 5.996], [-0.001, 7.701, 5.999], [3.077, 4.61, 6.001], [-0.008, 10.766, 6.004], [0.001, 4.61, 6.004], [-1.553, 1.553, 7.06], [1.561, 7.699, 7.066], [-1.561, 7.712, 7.072], [-4.595, 7.698, 7.075], [1.538, 10.752, 7.087], [-1.538, 4.609, 7.096], [1.541, 4.597, 7.1], [-1.547, 10.765, 7.107], [-4.603, 6.134, 8.146], [1.557, 6.145, 8.147], [-1.556, 6.164, 8.152], [4.601, 6.172, 8.153], [-1.554, 3.076, 8.183], [1.565, 9.229, 8.186], [-1.568, 9.235, 8.205], [1.563, 3.068, 8.205], [0.005, 6.516, 9.157], [0.008, 0.323, 9.16], [-0.009, 2.739, 9.23], [0.007, 8.898, 9.231], [-3.085, 6.105, 9.25], [3.082, 6.184, 9.256], [3.084, 9.213, 9.362], [-3.087, 9.208, 9.416], [-2.599, 4.778, 11.152], [3.48, 4.805, 11.136], [-3.692, 7.375, 11.152], [2.348, 7.386, 11.182], [1.062, 9.85, 11.286], [1.056, 3.566, 11.305], [-1.298, 8.581, 11.357], [-1.348, 2.345, 11.367], [-0.122, 6.02, 11.4], [6.025, 6.082, 11.414], [-4.372, 5.506, 13.244], [0.554, 7.91, 13.252], [2.948, 3.019, 13.256], [4.142, 6.644, 13.262], [-0.792, 4.24, 13.287], [1.752, 5.467, 13.325], [-0.723, 10.365, 13.325], [0.5, 1.796, 13.339], [-1.996, 6.701, 13.337], [2.958, 9.155, 13.35], [2.349, 7.306, 15.327], [1.11, 3.622, 15.314], [6.046, 6.078, 15.308], [-1.34, 8.539, 15.306], [-2.59, 4.854, 15.335], [-1.352, 2.377, 15.317], [3.577, 4.84, 15.325], [-3.807, 7.322, 15.322], [1.116, 9.778, 15.31], [-0.118, 6.081, 15.313], [2.961, 9.155, 17.339], [1.73, 5.465, 17.343], [0.498, 1.769, 17.335], [-0.736, 10.388, 17.336], [-1.965, 6.7, 17.342], [-4.432, 5.464, 17.348], [0.495, 7.923, 17.341], [-0.731, 4.234, 17.342], [4.193, 6.689, 17.347], [2.96, 3.001, 17.345], [1.11, 9.762, 19.347], [-0.115, 6.083, 19.372], [-1.342, 2.386, 19.354], [3.581, 4.852, 19.377], [-3.817, 7.304, 19.368], [-2.571, 4.843, 19.365], [2.344, 7.311, 19.372], [1.123, 3.614, 19.357], [6.038, 6.076, 19.369], [-1.359, 8.544, 19.361]]}, "structure_relaxed_in_r2scan": {"lattice_angstrom": [[6.157, 6.157, 0.0], [-6.157, 6.157, 0.0], [1.302, -1.467, 35.681]], "species": ["Nb", "Nb", "Nb", "Nb", "Nb", "Pd", "Pd", "Pd", "Pd", "Pd", "Pd", "Pd", "Pd", "Pd", "Pd", "Pd", "Pd", "Pd", "Pd", "Pd", "Si", "Si", "Si", "Si", "Si", "Si", "Si", "Si", "C", "C", "C", "C", "C", "C", "C", "C", "Si", "Si", "Si", "Si", "Si", "Si", "Si", "Si", "C", "C", "C", "C", "C", "C", "C", "C", "Si", "Si", "Si", "Si", "Si", "Si", "Si", "Si", "C", "C", "C", "C", "C", "C", "C", "C", "Si", "Si", "Si", "Si", "Si", "Si", "Si", "Si", "C", "C", "C", "C", "C", "C", "C", "C", "Si", "Si", "Si", "Si", "Si", "Si", "Si", "Si", "C", "C", "C", "C", "C", "C", "C", "C", "Si", "Si", "Si", "Si", "Si", "Si", "Si", "Si", "C", "C", "C", "C", "C", "C", "C", "C", "Si", "Si", "Si", "Si", "Si", "Si", "Si", "Si", "C", "C", "C", "C", "C", "C", "C", "C", "Si", "Si", "Si", "Si", "Si", "Si", "Si", "Si", "C", "C", "C", "C", "C", "C", "C", "C", "Si", "Si", "Si", "Si", "Si", "Si", "Si", "Si", "C", "C", "C", "C", "C", "C", "C", "C", "Si", "Si", "Si", "Si", "Si", "Si", "Si", "Si", "Pd", "Pd", "Pd", "Pd", "Pd", "Pd", "Pd", "Pd", "Pd", "Pd", "Pd", "Pd", "Pd", "Pd", "Pd", "Nb", "Nb", "Nb", "Nb", "Nb", "Pd", "Pd", "Pd", "Pd", "Pd", "Pd", "Pd", "Pd", "Pd", "Pd", "Pd", "Pd", "Pd", "Pd", "Pd", "Nb", "Nb", "Nb", "Nb", "Nb", "Pd", "Pd", "Pd", "Pd", "Pd", "Pd", "Pd", "Pd", "Pd", "Pd"], "cartesian_positions_angstrom": [[1.659, 10.607, -14.394], [4.097, 5.676, -14.375], [-3.289, 8.147, -14.388], [0.439, 6.933, -14.359], [-0.819, 3.238, -14.362], [0.434, 0.714, -14.308], [-1.999, 5.639, -14.325], [1.63, 4.445, -14.332], [2.894, 8.196, -14.284], [-0.858, 9.446, -14.313], [-1.448, 7.534, -12.496], [-1.344, 1.371, -12.447], [-3.837, 6.302, -12.385], [2.25, 6.335, -12.393], [1.087, 2.588, -12.378], [0.951, 8.696, -12.368], [-2.74, 3.836, -12.24], [3.446, 3.953, -12.238], [-0.132, 11.192, -12.27], [-0.174, 5.009, -12.243], [1.528, 4.626, -10.503], [-4.648, 4.622, -10.444], [-1.524, 4.616, -10.346], [-1.457, 10.798, -10.338], [1.845, 7.708, -10.303], [-4.311, 7.685, -10.313], [-1.847, 7.706, -10.246], [4.217, 7.732, -10.227], [1.528, 6.13, -9.282], [1.543, 3.117, -9.301], [1.536, 9.276, -9.26], [-4.629, 6.14, -9.275], [-1.562, 6.139, -9.249], [4.6, 6.156, -9.238], [-1.541, 3.113, -9.217], [-1.524, 9.266, -9.245], [0.002, 6.151, -8.195], [0.012, 3.085, -8.187], [-6.163, 6.164, -8.185], [0.014, 9.238, -8.176], [3.073, 3.112, -8.172], [3.054, 6.144, -8.16], [-3.091, 3.11, -8.146], [-3.1, 6.146, -8.158], [0.001, 7.692, -7.096], [0.006, 1.546, -7.094], [0.003, 4.62, -7.088], [3.067, 7.702, -7.085], [-0.001, 10.78, -7.085], [-3.086, 7.708, -7.096], [3.072, 4.622, -7.062], [-3.088, 4.63, -7.053], [-1.54, 1.543, -6.0], [-1.54, 7.699, -6.002], [1.533, 7.697, -5.991], [1.537, 1.545, -5.994], [-1.534, 4.621, -5.99], [-1.536, 10.778, -5.99], [1.531, 4.621, -5.985], [1.528, 10.78, -5.981], [-1.539, 3.08, -4.902], [-1.539, 6.162, -4.903], [-4.62, 6.163, -4.898], [1.537, 3.08, -4.899], [1.537, 6.159, -4.898], [1.535, 9.236, -4.899], [-1.538, 9.236, -4.903], [4.619, 6.162, -4.903], [0.0, 0.0, -3.81], [0.0, 3.079, -3.81], [-3.079, 3.079, -3.81], [-3.079, 6.157, -3.81], [3.079, 3.079, -3.81], [3.079, 6.157, -3.81], [0.0, 6.157, -3.81], [0.0, 9.236, -3.81], [0.0, 1.539, -2.721], [0.0, 4.618, -2.721], [-3.079, 4.618, -2.721], [-3.079, 7.696, -2.721], [3.079, 4.618, -2.721], [3.079, 7.696, -2.721], [0.0, 7.696, -2.721], [0.0, 10.775, -2.721], [1.539, 10.775, -1.633], [1.539, 1.539, -1.633], [4.618, 7.696, -1.633], [-1.539, 4.618, -1.633], [-1.539, 7.696, -1.633], [4.618, 4.618, -1.633], [1.539, 4.618, -1.633], [1.539, 7.696, -1.633], [-4.618, 6.157, -0.544], [1.539, 3.079, -0.544], [-1.539, 3.079, -0.544], [-1.539, 6.157, -0.544], [-1.539, 9.236, -0.544], [4.618, 6.157, -0.544], [1.539, 6.157, -0.544], [1.539, 9.236, -0.544], [-3.079, 3.079, 0.544], [-3.079, 6.157, 0.544], [0.0, 0.0, 0.544], [0.0, 3.079, 0.544], [0.0, 6.157, 0.544], [0.0, 9.236, 0.544], [3.079, 3.079, 0.544], [3.079, 6.157, 0.544], [-3.079, 4.618, 1.633], [-3.079, 7.696, 1.633], [0.0, 1.539, 1.633], [0.0, 4.618, 1.633], [0.0, 7.696, 1.633], [0.0, 10.775, 1.633], [3.079, 4.618, 1.633], [3.079, 7.696, 1.633], [4.618, 7.696, 2.721], [-1.539, 4.618, 2.721], [-4.618, 4.618, 2.721], [1.539, 1.539, 2.721], [1.539, 4.618, 2.721], [1.539, 7.696, 2.721], [-1.539, 7.696, 2.721], [4.618, 4.618, 2.721], [-1.539, 3.079, 3.81], [-1.539, 6.157, 3.81], [-4.618, 6.157, 3.81], [1.539, 3.079, 3.81], [1.539, 6.157, 3.81], [1.539, 9.236, 3.81], [-1.539, 9.236, 3.81], [4.618, 6.157, 3.81], [0.0, 0.001, 4.91], [0.002, 3.08, 4.905], [-3.076, 3.088, 4.894], [-3.077, 6.153, 4.9], [3.08, 3.086, 4.897], [3.079, 6.152, 4.9], [0.001, 6.158, 4.909], [-0.001, 9.24, 4.903], [3.089, 7.705, 5.965], [-3.077, 7.702, 5.974], [-3.075, 4.618, 5.997], [0.01, 1.546, 6.008], [0.004, 7.707, 5.997], [3.079, 4.615, 5.999], [-0.006, 10.773, 6.006], [0.004, 4.612, 6.004], [-1.551, 1.56, 7.07], [1.569, 7.708, 7.059], [-1.554, 7.721, 7.072], [-4.587, 7.701, 7.086], [1.538, 10.76, 7.088], [-1.533, 4.623, 7.098], [1.543, 4.605, 7.1], [-1.548, 10.772, 7.108], [-4.59, 6.14, 8.159], [1.571, 6.158, 8.13], [-1.543, 6.174, 8.151], [4.597, 6.179, 8.162], [-1.557, 3.089, 8.19], [1.578, 9.238, 8.174], [-1.566, 9.247, 8.196], [1.577, 3.074, 8.215], [0.032, 6.555, 9.14], [0.007, 0.305, 9.162], [-0.011, 2.77, 9.229], [0.012, 8.932, 9.221], [-3.059, 6.078, 9.252], [3.074, 6.144, 9.26], [3.081, 9.264, 9.361], [-3.071, 9.247, 9.42], [-2.638, 4.76, 11.186], [3.488, 4.802, 11.16], [-3.72, 7.344, 11.155], [2.324, 7.375, 11.156], [1.023, 9.835, 11.287], [1.069, 3.546, 11.295], [-1.339, 8.542, 11.321], [-1.367, 2.312, 11.312], [-0.145, 5.984, 11.37], [6.018, 6.077, 11.419], [-4.38, 5.492, 13.237], [0.529, 7.896, 13.209], [2.93, 3.002, 13.256], [4.123, 6.632, 13.248], [-0.799, 4.203, 13.23], [1.728, 5.453, 13.286], [-0.738, 10.352, 13.285], [0.476, 1.766, 13.311], [-1.993, 6.695, 13.301], [2.938, 9.136, 13.32], [2.331, 7.295, 15.298], [1.092, 3.612, 15.289], [6.032, 6.065, 15.289], [-1.352, 8.526, 15.276], [-2.595, 4.833, 15.303], [-1.362, 2.364, 15.289], [3.565, 4.829, 15.301], [-3.82, 7.306, 15.302], [1.102, 9.764, 15.282], [-0.132, 6.067, 15.27], [2.951, 9.142, 17.306], [1.718, 5.453, 17.306], [0.488, 1.756, 17.308], [-0.745, 10.38, 17.307], [-1.971, 6.686, 17.304], [-4.44, 5.454, 17.306], [0.484, 7.911, 17.306], [-0.74, 4.224, 17.304], [4.186, 6.678, 17.308], [2.95, 2.996, 17.306], [1.107, 9.762, 19.308], [-0.125, 6.074, 19.322], [-1.356, 2.373, 19.314], [3.571, 4.845, 19.337], [-3.828, 7.29, 19.319], [-2.581, 4.835, 19.321], [2.333, 7.3, 19.329], [1.11, 3.606, 19.31], [6.03, 6.066, 19.341], [-1.367, 8.536, 19.31]]}}], "notes_on_the_results": {"notes": ["the search could add or remove atoms at the chemical potentials given, as if from a reservoir, and the interface energy includes what that gained; had the two crystals been their only source, with pure elements left over, the same cells would give 1.94 J/m², or less if those elements reacted in turn"]}, "run_times": ["structure search with the learned potential PET-MAD (222 atoms): 1,749 s on 16 vCPUs (AMD EPYC).", "r²SCAN relaxation in our DFT code (222 atoms): 225 s on 16 vCPUs (AMD EPYC).", "r²SCAN single point in our DFT code (222 atoms): 1,388 s on 16 vCPUs (AMD EPYC)."]}